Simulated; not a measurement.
{"formula": "Sc2Zr5In", "space_group": "Amm2", "property": "plasma frequency and Fermi velocity", "method": {"name": "r²SCAN", "program": "The DFT code and BoltzTraP2 26.3.1", "known_error": "In our tests on 28 metals, its plasma frequencies missed the measured ones by 13% in the median and were mostly too high, most of all in the magnets Fe and FeSn, at 1.7 and 2.6 times the measured."}, "notes": ["BoltzTraP2 interpolated the bands from 1304 irreducible k-points. The sums over the Fermi surface are at 300 K, without spin–orbit coupling. The plasma frequency is Drude's, unscreened. All electrons are taken to have one mean free path λ, which isn't calculated. Correlations that make electrons heavier are left out."], "structure": {"cell": {"a": 5.135, "b": 6.473, "c": 11.201}, "sites": [["Sc", "2a", 0, 0, 0], ["Sc", "2b", 0.5, 0, 0.338], ["Zr", "2a", 0, 0, 0.507], ["Zr", "4d", 0, 0.2451, 0.7543], ["Zr", "4e", 0.5, 0.2441, 0.5851], ["In", "2b", 0.5, 0, 0.8384]], "relaxed_in": "r²SCAN", "starting_structure": "a calculated one from the Open Quantum Materials Database"}, "values": {"plasma_frequency_eV": 2.05, "rms_fermi_velocity_1e5_m_per_s": 1.72, "resistivity_times_mean_free_path_1e-16_ohm_m2": 22.2, "lowest_plasma_frequency_eV": 2.01, "highest_plasma_frequency_eV": 2.1, "resistivity_times_mean_free_path_along_best_axis_1e-16_ohm_m2": 20.9, "resistivity_times_mean_free_path_along_worst_axis_1e-16_ohm_m2": 23.8}, "ground_state": {"method": "r²SCAN", "program": "dft", "energy_above_hull_meV_per_atom": 92, "magnetic_order": "none"}, "notes_on_the_results": {"notes": ["The plasma frequency is 2.10 eV along b, 2.06 along c and 2.01 along a, with a root mean square of 2.05. On their own k-mesh, these sums have 1.26 states per eV and atom at the Fermi level.", "The resistivity times λ is 20.9 × 10⁻¹⁶ Ω m² along b, 22.1 along a and 23.8 along c, with a harmonic mean of 22.2."]}, "run_times": {"this_property": ["r²SCAN single point with band energies (8 atoms, 252 k-points, bands at 80 k-points): 29 s on 4 vCPUs (AMD EPYC).", "r²SCAN single point with band energies, 6 runs (8 atoms, 252 k-points): from 14 s (bands at 186 k-points) to 41 s (bands at 1,304 k-points) on 16 vCPUs (AMD EPYC), summing to 2.2 min.", "BoltzTraP2, band interpolation and Boltzmann transport, 4 runs (8 atoms): from 3 s (8 bands, 80 irreducible k-points) to 10 s (9 bands, 1,304 irreducible k-points) on 4 vCPUs (AMD EPYC), summing to 21 s.", "Together these used 39 vCPU-minutes."]}}